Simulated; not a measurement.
{"formula": "Bi2Fe4O9", "space_group": "Pbam", "property": "surface energy and band edges", "of": {"face": "(1 0 0)", "termination": "Bi, with FeO at 1.38 Å beneath it as cut"}, "method": {"name": "r²SCAN+U (U = 2.5 eV on Fe) on a slab, with HSE06 for the band edges that are marked so", "program": "dft", "known_error": "Magnets with a gap are untested, and on ten faces of other crystals ionisation energies were on average 0.8 eV too low in r²SCAN and 0.4 eV off in HSE06, and up to 1.7 and 1.1 too low. No slab in those tests had a U."}, "notes": ["The slab was started in the crystal's magnetic order, and no other was tried at the face.", "The band edges are the crystal's own, and leave out the face's states in the gap.", "The moments are sizes, for each element's outermost atoms, however deep those lie. Each is within a sphere whose radius is about 0.4 of its atom's shortest bond, so a change in that bond at the face changes the value by that alone.", "The cut isn't flat, but goes round some atoms.", "The cut breaks 3.9 Bi–O (2.18 Å) and 3.9 Fe–O (1.86 Å) bonds per nm², for the two new faces together.", "With a U, the d or f electrons at a face may have several states, and no other was sought.", "The slab is bare and stoichiometric. A learned potential (PET-OMat) chose its cut and starting positions, from which r²SCAN+U relaxed it, with its middle held. A reconstruction may have been missed.", "The remaining notes are on the crystal's structure and ground state.", "A non-collinear magnetic order, of which none was calculated, may be lower.", "In our tests on oxides, the gap in r²SCAN with a U missed measured ones by 0.5 eV on average, and was about as often too wide as too narrow.", "r²SCAN+U can choose the wrong magnetic order, or give one to a crystal that really has none."], "caution": "The crystal's structure or ground state is in some doubt; see the notes after the results.", "values": {"surface_energy_J_per_m2": 0.86, "ionisation_energy_eV": 4.93, "electron_affinity_eV": 2.33, "ionisation_energy_hse06_eV": 5.55, "electron_affinity_hse06_eV": 1.95, "gap_at_face_eV": 2.21, "filled_surface_states_above_valence_top_eV": 0.39, "tensile_surface_stress_averaged_over_directions_N_per_m": 0.0, "outer_atoms_move_out_from_slab_middle_A": {"Bi": -0.04}, "moment_within_spheres_of_topmost_atoms_μB": {"Fe": 3.63}, "their_moment_within_spheres_in_the_crystal_μB": {"Fe": 3.71}}, "structure": {"cell": {"a": 8.036, "b": 8.462, "c": 6.036}, "sites": [["Bi", "4g", 0.1796, 0.3245, 0], ["Fe", "4e", 0, 0, 0.2592], ["Fe", "4h", 0.1474, 0.6638, 0.5], ["O", "2d", 0, 0.5, 0.5], ["O", "4g", 0.1503, 0.0692, 0], ["O", "4h", 0.134, 0.0931, 0.5], ["O", "8i", 0.1304, 0.7938, 0.2415]], "relaxed_in": "r²SCAN+U (U = 2.5 eV on Fe)", "starting_structure": "a measured one from the Crystallography Open Database", "slab": {"atoms": 180, "thickness_A": 24.1, "surface_cell": {"a": 8.46, "b": 12.07, "gamma": 90.0}}}, "ground_state": {"method": "r²SCAN+U", "program": "dft", "energy_above_hull_meV_per_atom": 0, "magnetic_order": "antiferromagnetic"}, "notes_on_the_results": {"notes": ["Relaxing forms new Fe–O bonds of 1.98 Å in place of severed ones.", "The values leave out spin–orbit coupling, which takes the crystal's gap from 2.60 to 2.54 eV, and can move both band edges.", "The remaining notes are on the crystal's structure and ground state.", "In its magnetic order, a distortion shifts atoms by up to 0.01 Å, which is averaged out in the structure that is given."]}, "run_times": {"this_property": ["The learned potential PET-OMat, first guess at the structure, which DFT may not use (60 atoms): 15 s on 4 vCPUs (AMD EPYC).", "The learned potential PET-OMat, screening and relaxations of candidate slabs, 8 runs: from 9 s (at most 96 atoms) to 20 min (at most 200 atoms, 11 faces) on 16 vCPUs, summing to 37 min.", "r²SCAN+U relaxation in a fixed cell, 4 runs (4 k-points, spin-polarised, cell with vacuum): from 3.4 min (120 atoms, 6 steps) to 8.0 min (180 atoms, 6 steps) on 16 vCPUs (AMD EPYC), summing to 24 min.", "r²SCAN+U single point, 12 runs (spin-polarised): from 24 s (60 atoms, 12 k-points) to 6.6 min (180 atoms, 6 k-points, cell with vacuum) on 16 vCPUs, summing to 34 min.", "r²SCAN+U single point, 6 runs (spin-polarised): from 3.4 min (180 atoms, 4 k-points, cell with vacuum) to 1.7 h (180 atoms, 28 k-points, cell with vacuum) on 32 vCPUs, summing to 3.0 h.", "r²SCAN+U single point with band energies, 3 runs (spin-polarised): from 18 s (60 atoms, 8 k-points, bands at 1 k-point) to 16 min (180 atoms, 6 k-points, bands at 14 k-points, cell with vacuum) on 16 vCPUs (AMD EPYC), summing to 31 min.", "HSE06 single point with band energies (60 atoms, 6 k-points, bands at 1 k-point, spin-polarised): 1.9 min on 32 vCPUs (AMD EPYC).", "HSE06 single point, 2 runs (120 atoms, spin-polarised, cell with vacuum): 3.3 h (4 k-points) and 3.9 h (2 k-points) on 32 vCPUs.", "Together these used 360 vCPU-hours.", "These runs were for 5 cuts of its faces together."]}}